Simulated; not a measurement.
{"formula": "SnSe", "space_group": "Pnma", "property": "point defect", "of": {"defect": "Sb on Sn's site"}, "method": {"name": "r²SCAN+rVV10 supercell at one k-point, searched from several starting structures in PBEsol, corrected for its size, and set against HSE06's band edges, with the energies of the states that are stable or nearly so from a larger supercell of 96 atoms", "program": "VASP 6.6.1, with our DFT code for the band edges and the permittivity, and pydefect 0.10.1 for the correction", "known_error": "Twenty donors' levels were 0.15 eV from measured ones on average, but the seven deeper than 0.1 eV were 0.4 off and the worst 1.4; formation energies were 0.5 eV off for Schottky and Frenkel pairs, nearly all in halides, and a like calculation of neutral oxygen vacancies was 0.8 eV off; those tests had no larger supercell."}, "notes": ["Charges from +1 to −1 were calculated, in a supercell of 48 atoms whose images lie 10.0 Å apart. There, at one mean-value k-point, away from Γ, VASP relaxed ten defect structures with PBEsol, and then, with r²SCAN+rVV10, the best at each charge that the defect held. A relaxation stops, often at its first step in the second functional, once it is predicted to gain under 4 meV more in the first or 8 meV in the second, and that gain is counted. One that runs out of steps may have up to 50 meV left. The size correction (after Kumagai and Oba) uses a static permittivity of 26 to 37 by axis."], "caution": "The crystal's structure or ground state is in some doubt; see the notes after the results.", "structure": {"cell": {"a": 11.528, "b": 4.121, "c": 4.577}, "sites": [["Sn", "4c", 0.1179, 0.25, 0.1162], ["Se", "4c", 0.3536, 0.25, 0.0145]], "relaxed_in": "r²SCAN+rVV10", "starting_structure": "a calculated one from the Materials Project"}, "values": {"host_band_gap_eV": 1.04, "stable_charges": [1, 0], "further_charges_may_be_stable": true, "transition_levels": [{"charges": "+1/0", "above_valence_band_eV": 1.04, "below_conduction_band_eV": 0.0, "kind": "shallow donor"}], "formation_energy_with_fermi_level_at_valence_band_top_eV": {"+1": -0.25, "0": 0.79, "-1": 1.98}, "formation_energy_with_fermi_level_in_mid_gap_eV": 0.27, "growth_for_these_energies": {"favours_the_defect": "most", "chemical_potentials_from_elements_at_0_K_eV": {"Sb": 0.0, "Sn": -0.48}, "in_equilibrium_with": ["elemental Sb", "solid Sb₂Se₃ from the Materials Project"]}}, "ground_state": {"method": "r²SCAN+rVV10", "program": "our DFT code", "energy_above_hull_meV_per_atom": 0, "magnetic_order": "none"}, "notes_on_the_results": {"notes": ["Aligned by the mean electrostatic potential, HSE06's valence-band top lies 0.12 eV below r²SCAN+rVV10's, and its conduction-band bottom 0.06 eV above r²SCAN+rVV10's, whose gap is 0.87 eV with the supercell's settings. These values leave out spin–orbit coupling, which narrows the ground state's gap by 0.03 eV. Unless it is said below, a deep level stays put while those edges move, so its depth changes by that edge's shift.", "With r²SCAN+rVV10, VASP also relaxed the states that are stable or nearly so in a larger supercell, of 96 atoms whose images lie 14.7 Å apart, and corrected them likewise. That changed their energies by +0.01 eV at +1, +0.22 eV at 0 and +0.18 eV at −1. The results include those changes, while the structures and any other state's energy are the first cell's. Counting from the valence-band top, the first cell alone gave (+1/−1) at 1.03 eV.", "The level (+1/0) is shallow: no deeper state of its electron was found by a search that began in PBEsol, and a hydrogen-like model with a calculated band mass of 0.24 free-electron masses binds it by under 0.01 eV. No negative state was found to be stable in the gap (though the crossing (+1/−1) lies only 0.07 eV inside the conduction band).", "At a charge of +1, it has 3 Se at 2.64 Å, where Sn had 3 Se at 2.77 Å.", "At a charge of −1 it or the atoms near it can rearrange, but the best such structure that was found misses being stable by 0.15 eV where it comes nearest: it has 3 Se at 2.69 to 2.93 Å and 2 Sn at 3.03 to 3.22 Å, where Sn had 3 Se at 2.77 Å, and lies 1.0 Å off the site.", "At a charge of −1 each of the search's usual starting structures that settled in PBEsol left the extra electrons in its conduction band, which lies too low, or just below it, in an orbital that reaches far from the defect. In the perfect supercell, the best of nine other k-points puts the lowest empty level 0.41 eV higher than the usual one does. So four distorted starting structures were relaxed again at that k-point, whose total energies can't be set against the usual one's. The lowest structure that kept those electrons localised was relaxed in r²SCAN+rVV10 at the usual k-point, and kept them there too. Their orbital's largest share, 22%, is on the added Sb. In that structure the added Sb and one Sn have closed up from 4.12 to 3.03 Å apart, and have 22% and 11% of the orbital.", "With the Fermi level less than 0.25 eV above the valence-band top its energy is below zero, so it would form until it had pushed the Fermi level back.", "A DX centre isn't ruled out, since the search tried only a few distorted starting structures at a charge of −1. Only the nearest neighbours are listed, so longer bonds may be left out.", "The remaining notes are on the crystal's structure and ground state.", "At its size, the gap in r²SCAN+rVV10 is typically 20 to 40% too narrow, by our tests, and can be under half the real one."]}, "run_times": {"this_property": ["Our DFT code, r²SCAN single point, 2 runs (8 atoms): 13 s (192 k-points) and 19 s (48 k-points) on 4 vCPUs.", "Our DFT code, r²SCAN single point with band energies, 4 runs (8 atoms): from 7 s (96 k-points, bands at 4 k-points) to 11 s (48 k-points, bands at 50 k-points) on 4 vCPUs, summing to 35 s.", "Our DFT code, HSE06 single point with band energies (8 atoms, 72 k-points, bands at 7 k-points): 93 s on 16 vCPUs (AMD EPYC).", "Our DFT code, r²SCAN DFPT Γ-point phonons, permittivity and Born charges with their ground state (8 atoms, 100 k-points, 440-point k-mesh for the density and further k-points of its own for the field's response): 1.7 min on 16 vCPUs (AMD EPYC).", "pydefect, finite-size charge corrections, 13 runs: 2 s each on 4 vCPUs, summing to 26 s.", "Its runs, timed or not, include those on the perfect crystal, and any on an element, but not those behind its hull of competing phases."]}}